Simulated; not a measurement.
{"reaction": "PH2(OtBu) → PH + tBuOH", "what": "Reductive elimination of H–OtBu from (tert-butoxy)phosphine, in the gas", "ligands": {"OtBu": "tert-butoxo"}, "about": "Each species is calculated as one uncharged molecule in vacuum, in its lowest form found, whatever its form in a real solid, liquid or vapour. Molecules are chosen to fill series, and some have never been made.", "series": ["Reductive elimination of H–OtBu from MH2(OtBu), in the gas", "Reductive elimination of H–X from PH2X, in the gas"], "method": {"program": "The DFT code, in Gaussian basis sets, with all electrons and scalar relativity (X2C).", "structures": "Shapes, conformers and spins were searched with the learned potential OrbMol-v2. The lowest few of each spin were then relaxed in PBE0-D3(BJ), which also gave the harmonic vibrations. That used x2c-TZVPPall on C and H, and the energies' basis on other atoms.", "energies": "Single points on those structures, each with a search for lower electronic states, in x2c-TZVPPall (quadruple zeta from K on) with added diffuse functions, and with no counterpoise correction. Open shells are unrestricted, and so is a singlet where that lowers it. Each species has the spin that is lowest in ωB97M-V, which is the main method. ωB97M(2) is a double hybrid.", "CCSD(T)": "On restricted Hartree–Fock orbitals, in x2c-TZVPPall, plus MP2's change on going to x2c-QZVPPall with added diffuse functions. Hf to Hg instead have cc-pwCVTZ-PP and cc-pwCVQZ-PP, with core potentials. The valence is correlated, with any shells just under it, and the rest is frozen. It isn't extrapolated to a complete basis.", "thermal_terms": "An ideal gas at 1 bar, of rigid rotors with PBE0-D3(BJ)'s unscaled harmonic vibrations. The entropy of modes under about 100 cm⁻¹ is damped by Grimme's formula. Only one conformer counts, so entropies and free energies of floppy molecules are rough. All the methods share these terms, and the spin–orbit shift.", "charges_and_bond_orders": "Intrinsic charges and spin populations come from the DFT code's own form of intrinsic atomic orbitals, and bond orders are Wiberg–Mayer indices in similar orbitals.", "spin_orbit_coupling": "Only degenerate radicals' first-order lowering is counted, from their PBE0 orbitals, or for a free atom from the DFT code's built-in PBE atom."}, "check_against_measurements": "This reaction counts as unchecked, as the check had too few cases like it. On 16 measured enthalpies of reductive elimination (of H2, CH4, SiH4 or a halogen, mostly from groups 13 and 14), ωB97M-V is off by a mean of 11 kJ/mol (3.7%), and passes the marks that were set beforehand.", "check_of_the_search": "Of 139 random reactions that were searched again, with 2.5 times the effort and other random starts, 0 of 263 species and 2 of 32 saddles came out over 4 kJ/mol lower. The largest fall in a barrier was 41 kJ/mol (13%). The reaction enthalpies moved by a mean of 0.1 kJ/mol (0.04%). That leaves out 1 whose repeat hadn't ended.", "products_less_reactants": {"enthalpy_at_298_K_kJ_per_mol": {"ωB97M-V": 219.8, "PBE0-D3(BJ)": 205.5, "r²SCAN-D4": 202.8, "ωB97M(2)": 213.6, "CCSD(T)": 203.4}, "agreement": "The 5 values agree on its sign. They span 17 kJ/mol, or 8% of ωB97M-V's.", "its_parts_kJ_per_mol": {"ωB97M-V electronic energy": 222.9, "spin–orbit shift": 0.0, "PBE0-D3(BJ) zero-point energy": -7.3, "heating to 298 K": 4.3}, "PBE0-D3(BJ)_entropy_at_298_K_J_per_mol_K": 156, "ωB97M-V_Gibbs_energy_at_1_bar_kJ_per_mol": {"298 K": 173, "500 K": 141, "700 K": 108}, "D3(BJ)_dispersion's_part_of_PBE0's_value_kJ_per_mol": 10.4}, "barrier": {"path": "One step, in the reactant's spin, in which a hydrogen moves from the centre to the ligand, which leaves. No other mechanism was searched, and one may be faster. No saddle in the product's spin was searched, nor the crossing to it, so the real rate may be higher or lower by powers of ten.", "search": "It's the lowest found in 24 tries with the learned potential OrbMol-v2, refined in PBE0-D3(BJ). Only the potential's own saddle, which lies close by, was followed downhill to both sides.", "check_against_measurements": "This reaction counts as unchecked, as the check had too few cases like it. A check on 9 measured activation energies (of β-hydride elimination from alkyls of B, Al and Ga, and of the decay of SiH4, Si2H6 and GeH4) missed its marks, as only 5 gave a saddle in PBE0. With ωB97M-V added for such saddles, 9 of the same cases give one, and ωB97M-V is off by a mean of 10 kJ/mol (6.3%), and most on Si2H6, whose saddle lies under its products. Its changes between like molecules are 83% off, and too few are clear for a verdict.", "notes": ["The saddle is a singlet, and leads to products of that spin or to their complex. Reaching the triplet product needs a change of spin, and a saddle in that spin may lie lower."], "from_the_separate_reactants_to_the_saddle_without_tunnelling": {"enthalpy_at_298_K_kJ_per_mol": {"ωB97M-V": 258.6, "PBE0-D3(BJ)": 251.6, "r²SCAN-D4": 245.5, "ωB97M(2)": 258.7, "CCSD(T)": 257.6}, "agreement": "The 5 values agree on its sign. They span 13 kJ/mol, or 5% of ωB97M-V's.", "its_parts_kJ_per_mol": {"ωB97M-V electronic energy": 268.3, "spin–orbit shift": 0.0, "PBE0-D3(BJ) zero-point energy": -9.8, "heating to 298 K": 0.1}, "PBE0-D3(BJ)_entropy_at_298_K_J_per_mol_K": 7, "ωB97M-V_Gibbs_energy_at_1_bar_kJ_per_mol": {"298 K": 257, "500 K": 255, "700 K": 253}, "D3(BJ)_dispersion's_part_of_PBE0's_value_kJ_per_mol": 0.5}, "saddle_in_PBE0-D3(BJ)": {"imaginary_wavenumber_cm⁻¹": 1497, "breaking": [{"bond": "P–H", "length_Å": 1.615, "order": 0.5}, {"bond": "P–O", "length_Å": 1.901, "order": 0.76}], "forming": [{"bond": "O–H", "length_Å": 1.187, "order": 0.4}], "moving_hydrogen's_intrinsic_charge_e": 0.29, "centre's_intrinsic_charge_e": -0.06, "atoms_Å": "P 0.000 0.000 0.000; H 1.065 0.570 0.747; H -0.195 1.271 -0.976; C -2.621 3.202 -0.394; C -2.287 1.746 -0.130; C -2.787 1.289 1.223; C -2.799 0.854 -1.246; O -0.830 1.708 -0.074; H -2.219 3.521 -1.357; H -3.703 3.340 -0.410; H -2.200 3.836 0.386; H -2.406 0.289 1.446; H -3.877 1.252 1.232; H -2.455 1.972 2.006; H -2.537 -0.191 -1.066; H -3.886 0.923 -1.302; H -2.389 1.157 -2.211"}}, "rates": {"method": "Transition-state theory for this one path, with no tunnelling or recrossing. It's capped where the step or its reverse would outrun the collisions of hard spheres 5 Å across. No saddle in the product's spin was searched, nor the crossing to it, so the real rate may be higher or lower by powers of ten. It's the forward rate alone, in the high-pressure limit, so a small molecule at a reactor's pressure can be far slower, and a surface far faster. The rates aren't checked against measurements, and an error of 10 kJ/mol changes one 8-fold at 300 °C. The methods share their entropies, whose error can be tenfold too, and isn't in the spread.", "200 °C": {"log10_of_the_rate_per_s": {"ωB97M-V": -15.2, "PBE0-D3(BJ)": -14.4, "r²SCAN-D4": -13.7, "ωB97M(2)": -15.2, "CCSD(T)": -15.1}, "spread_across_methods_in_powers_of_ten": 1.5, "in_ωB97M-V": {"set_by": "the saddle", "ΔH_kJ_per_mol": 259, "log10_of_the_prefactor_of_exp(−ΔH/RT)_per_s": 13.4}}, "300 °C": {"log10_of_the_rate_per_s": {"ωB97M-V": -10.1, "PBE0-D3(BJ)": -9.4, "r²SCAN-D4": -8.9, "ωB97M(2)": -10.1, "CCSD(T)": -10.0}, "spread_across_methods_in_powers_of_ten": 1.2, "in_ωB97M-V": {"set_by": "the saddle", "ΔH_kJ_per_mol": 258, "log10_of_the_prefactor_of_exp(−ΔH/RT)_per_s": 13.5}}, "400 °C": {"log10_of_the_rate_per_s": {"ωB97M-V": -6.5, "PBE0-D3(BJ)": -6.0, "r²SCAN-D4": -5.5, "ωB97M(2)": -6.5, "CCSD(T)": -6.4}, "spread_across_methods_in_powers_of_ten": 1.0, "in_ωB97M-V": {"set_by": "the saddle", "ΔH_kJ_per_mol": 258, "log10_of_the_prefactor_of_exp(−ΔH/RT)_per_s": 13.5}}}, "species": [{"species": "PH2(OtBu)", "name": "(tert-butoxy)phosphine", "formula": "C4H11OP", "spin": "singlet", "starts_relaxed": {"by the learned potential": 32, "by DFT, until clearly higher": 3}, "in_PBE0-D3(BJ)": {"bonds_to_the_centre": [{"ligand": "H", "count": 2, "distances_Å": {"P–H": 1.43}, "bond_order": 0.94, "relaxed_force_constant_N_per_m": 307, "ligand's_intrinsic_charge_e": -0.06}, {"ligand": "OtBu", "count": 1, "distances_Å": {"P–O": 1.629}, "bond_order": 0.88, "relaxed_force_constant_N_per_m": 439, "ligand's_intrinsic_charge_e": -0.38}], "angles_degrees": {"H–P–H": [91], "H–P–O": [102]}, "centre's_charge_e": {"intrinsic": 0.49, "Bader": 1.83}, "dipole_moment_D": 2.17, "highest_filled_level_eV": -7.16, "orbital_gap_eV": 6.87, "zero_point_energy_kJ_per_mol": 377.8, "entropy_at_298_K_J_per_mol_K": 364, "strongest_harmonic_infrared_bands_[cm⁻¹,km/mol]": [[975, 143], [989, 134], [1210, 79], [2325, 80], [2333, 104]], "atoms_Å": "P 0.000 0.000 0.000; H 1.222 0.105 0.735; H -0.337 1.355 0.305; C 1.422 0.773 -3.586; C 1.510 0.999 -2.088; C 2.878 0.602 -1.565; C 1.187 2.442 -1.745; O 0.508 0.105 -1.544; H 2.162 1.382 -4.109; H 1.605 -0.276 -3.819; H 0.430 1.039 -3.951; H 3.086 -0.443 -1.801; H 2.946 0.736 -0.484; H 3.650 1.221 -2.026; H 1.887 3.105 -2.256; H 0.176 2.697 -2.066; H 1.272 2.631 -0.674"}}, {"species": "PH", "name": "phosphorus monohydride", "formula": "HP", "spin": "triplet", "⟨S²⟩_in_ωB97M-V": 2.004, "spins_tried": ["singlet", "triplet"], "starts_relaxed": {"by the learned potential": 18, "by DFT, until clearly higher": 2}, "in_PBE0-D3(BJ)": {"bonds_to_the_centre": [{"ligand": "H", "count": 1, "distances_Å": {"P–H": 1.427}, "bond_order": 1.0, "relaxed_force_constant_N_per_m": 323, "ligand's_intrinsic_charge_e": 0.02}], "centre's_charge_e": {"intrinsic": -0.02, "Bader": 0.52}, "centre's_intrinsic_spin_population": 2.04, "dipole_moment_D": 0.44, "highest_filled_level_eV": -7.4, "orbital_gap_eV": 4.52, "zero_point_energy_kJ_per_mol": 14.2, "entropy_at_298_K_J_per_mol_K": 196, "strongest_harmonic_infrared_bands_[cm⁻¹,km/mol]": [[2372, 63]], "atoms_Å": "P 0.000 0.000 0.000; H -0.622 0.498 1.184"}}, {"species": "tBuOH", "name": "tert-butanol", "formula": "C4H10O", "smiles": "CC(C)(C)O", "spin": "singlet"}], "run_times": ["search over shapes, conformers and spins, with the learned potential OrbMol-v2, 3 runs (2 to 17 atoms): 26 to 50 s each on 4 vCPUs (AMD EPYC).", "PBE0-D3(BJ) relaxations and vibrations, in the DFT code (17 atoms): 86 s on 8 vCPUs (AMD EPYC).", "single points in four functionals, with PBE0's charges and bond orders, in the DFT code, 2 runs (17 atoms): 70 to 146 s each on 8 vCPUs (AMD EPYC).", "PBE0-D3(BJ) relaxations and vibrations, in the DFT code, 2 runs (2 to 15 atoms): 7 to 30 s each on 4 vCPUs (AMD EPYC).", "single points in four functionals, with PBE0's charges and bond orders, in the DFT code, 2 runs (2 to 15 atoms): 8 to 38 s each on 4 vCPUs (AMD EPYC).", "CCSD(T) in a triple-zeta basis, and MP2 in a quadruple-zeta one, in the DFT code, 3 runs (15 to 17 atoms): 28 to 96 s each on 16 vCPUs (AMD EPYC).", "CCSD(T) in a triple-zeta basis, and MP2 in a quadruple-zeta one, in the DFT code (2 atoms): 4 s on 4 vCPUs (AMD EPYC).", "search for the saddle point, with the learned potential OrbMol-v2 (17 atoms): 160 s on 4 vCPUs (AMD EPYC).", "PBE0-D3(BJ) saddle search and vibrations, in the DFT code (17 atoms): 67 s on 8 vCPUs (AMD EPYC)."]}